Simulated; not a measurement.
{"formula": "ScGa6Al2", "space_group": "P2_1/c", "property": "plasma frequency and Fermi velocity", "method": {"name": "r²SCAN", "program": "The DFT code and BoltzTraP2 26.3.1", "known_error": "In our tests on 28 metals, its plasma frequencies missed the measured ones by 13% in the median and were mostly too high, most of all in the magnets Fe and FeSn, at 1.7 and 2.6 times the measured."}, "notes": ["BoltzTraP2 interpolated the bands from 11024 irreducible k-points. The sums over the Fermi surface are at 300 K, without spin–orbit coupling. The plasma frequency is Drude's, unscreened. All electrons are taken to have one mean free path λ, which isn't calculated. Correlations that make electrons heavier are left out."], "values": {"plasma_frequency_eV": 4.94, "rms_fermi_velocity_1e5_m_per_s": 7.05, "resistivity_times_mean_free_path_1e-16_ohm_m2": 15.3, "lowest_plasma_frequency_eV": 4.3, "highest_plasma_frequency_eV": 5.34, "resistivity_times_mean_free_path_along_best_axis_1e-16_ohm_m2": 13.2, "resistivity_times_mean_free_path_along_worst_axis_1e-16_ohm_m2": 19.2}, "structure": {"cell": {"a": 4.122, "b": 9.865, "c": 8.227, "beta": 107.19}, "sites": [["Sc", "2a", 0, 0, 0], ["Ga", "4e", 0.008, 0.2179, 0.515], ["Ga", "4e", 0.2196, 0.007, 0.3701], ["Ga", "4e", 0.3912, 0.1455, 0.8298], ["Al", "4e", 0.3769, 0.6468, 0.3076]], "relaxed_in": "r²SCAN", "starting_structure": "a calculated one from the Alexandria database"}, "ground_state": {"method": "r²SCAN", "program": "dft", "energy_above_hull_meV_per_atom": 100, "magnetic_order": "none"}, "notes_on_the_results": {"notes": ["The plasma frequency is 5.34 eV at 23° from the normal to the bc plane, 5.10 along b and 4.30 along [10−1], with a root mean square of 4.94. On their own k-mesh, these sums have 0.33 states per eV and atom at the Fermi level.", "The resistivity times λ is 13.2 × 10⁻¹⁶ Ω m² at 25° from the normal to the bc plane, 14.5 along b and 19.2 at 2° from [10−1], with a harmonic mean of 15.3."]}, "run_times": {"this_property": ["r²SCAN single point with band energies, 19 runs (18 atoms, 144 k-points): from 19 s (bands at 320 k-points) to 3.0 min (bands at 1,575 k-points) on 16 vCPUs, summing to 27 min.", "BoltzTraP2, band interpolation and Boltzmann transport, 4 runs (18 atoms): from 3 s (9 bands, 80 irreducible k-points) to 20 s (10 bands, 1,420 irreducible k-points) on 4 vCPUs (AMD EPYC), summing to 36 s.", "BoltzTraP2, band interpolation and Boltzmann transport, 2 runs (18 atoms, 10 bands): 40 s (3,884 irreducible k-points) and 5.9 min (11,024 irreducible k-points) on 32 vCPUs.", "Together these used 11 vCPU-hours."]}}